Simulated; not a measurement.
{"formula": "Ce4TiO4Se4", "space_group": "C2/m", "property": "band gap", "method": {"name": "HSE06, without phonons or spin–orbit coupling", "program": "dft", "known_error": "We have no test on such magnets, and in our tests on 44 magnetic insulators of 3d metals HSE06 missed the measured gap by 0.7 eV on average."}, "notes": ["The least direct gap is taken within one spin.", "HSE06's band edges were sought on its k-mesh, at points where the ground state's bands lie at or near their edges, and where its own levels pointed to a narrower gap. So a place that symmetry doesn't fix is usually taken from those bands, and is only rough.", "Coordinates of k are in the reciprocal axes of the conventional cell.", "The remaining notes are on the crystal's structure and ground state.", "r²SCAN leaves the 4f electron of trivalent Ce at the Fermi level, which can make an insulator a metal. A partly filled 4f shell has several states in r²SCAN, and a calculation can end in one that is up to 0.1 eV per atom above the lowest.", "r²SCAN can give a metal moments that are too large, or that the real one lacks, and can choose the wrong order."], "caution": "The crystal's structure or ground state is in some doubt; see the notes after the results.", "structure": {"cell": {"a": 16.34, "b": 3.872, "c": 9.854, "beta": 118.34}, "sites": [["Ce", "4i", 0.2225, 0, 0.3197], ["Ce", "4i", 0.4763, 0, 0.6718], ["Ti", "2a", 0, 0, 0], ["O", "4i", 0.0502, 0, 0.2199], ["O", "4i", 0.3173, 0, 0.5906], ["Se", "4i", 0.1167, 0, 0.6286], ["Se", "4i", 0.381, 0, 0.9796]], "relaxed_in": "r²SCAN", "starting_structure": "a calculated one, made by putting other elements into a structure from the Materials Project or the Crystallography Open Database and relaxing it with the learned potential PET-OMat"}, "values": {"band_gap_eV": 0.79, "gap_type": "indirect, but nearly direct", "valence_top_at": "near k = (0.11, 0.04, 0.22)", "conduction_bottom_at": "zone-boundary point k = (0, 0, 0.5)", "least_direct_gap_eV": 0.81, "least_direct_gap_at": "zone-boundary point k = (0, 0, 0.5)"}, "ground_state": {"method": "r²SCAN", "program": "dft", "energy_above_hull_meV_per_atom": 0, "band_gap_eV": 0.0, "magnetic_order": "ferromagnetic", "kind_of_order_is_decided_in_this_method": false}, "notes_on_the_results": {"notes": ["At their nearest, the two edges' k-points lie 0.19 Å⁻¹ apart.", "Both edges belong to the majority spin.", "The structure was relaxed as a metal's, since r²SCAN leaves it no gap.", "The remaining notes are on the crystal's structure and ground state.", "The magnetic order is undecided, since the lowest states are too close to rank with confidence."]}, "run_times": {"this_property": ["HSE06 single point with band energies, with its SCF unconverged, 2 runs (13 atoms, 81 k-points, spin-polarised): 5.3 min (bands at 10 k-points) and 6.6 min (bands at 13 k-points) on 16 vCPUs (Intel Xeon).", "HSE06 single point with band energies, 2 runs (13 atoms, 81 k-points, spin-polarised): 65 min (bands at 10 k-points) and 96 min (bands at 13 k-points) on 16 vCPUs (Intel Xeon).", "HSE06 single point with band energies (13 atoms, 81 k-points, bands at 13 k-points, spin-polarised): 28 min on 32 vCPUs (Intel Xeon).", "PBEsol+U single point, 2 runs (13 atoms, 12 k-points, spin-polarised): 32 s to 5.1 min each on 4 vCPUs (Intel Xeon).", "PBEsol+U search for the lowest filling of the orbitals (13 atoms, 12 k-points, spin-polarised, light settings): 5.3 min on 4 vCPUs (Intel Xeon).", "Together these used 62 vCPU-hours."]}}